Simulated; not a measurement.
{"formula": "Hf5Si3", "space_group": "P6_3/mcm", "property": "vacancy", "of": {"defect": "Hf vacancy", "site": ["Hf", "4d", "1/3", "2/3", 0], "charge": 0}, "method": {"name": "r²SCAN supercell, relaxed in a fixed cell", "program": "dft", "known_error": "In 25 pure metals the vacancy's energy was 0.3 eV from the measured one on average and up to 1.1 eV off; no alloy or metallic compound was checked, and of magnetic compounds only two oxides, whose O vacancies were 0.3 and 0.9 eV too high."}, "notes": ["It is in a supercell of 48 atoms that repeats every 9.6 Å.", "Its cell was run without spin, so no moment was looked for.", "In the compound the chemical potential of Hf is at most its element's, and wherever it is lower, the vacancy costs less by as much.", "An element's sites are numbered in the order in which the structure lists them.", "The values leave out spin–orbit coupling."], "structure": {"cell": {"a": 7.863, "c": 5.479}, "sites": [["Hf", "4d", "1/3", "2/3", 0], ["Hf", "6g", 0.2529, 0, 0.25], ["Si", "6g", 0.6096, 0, 0.25]], "relaxed_in": "r²SCAN", "starting_structure": "a calculated one from the Materials Project"}, "values": {"formation_energy_with_its_atom_put_in_its_element_eV": 2.41, "the_same_with_no_atom_moved_eV": 2.77, "element_as": "hcp Hf (space group P6_3/mmc)", "change_of_net_moment_muB": null}, "ground_state": {"method": "r²SCAN", "program": "dft", "energy_above_hull_meV_per_atom": 38, "magnetic_order": "none"}, "notes_on_the_results": {"notes": ["Of the sites that DFT relaxed, the cheapest is Hf1.", "Relaxing moves the nearest atoms: 8 Hf by between 0.19 Å inwards and 0.01 Å outwards; 6 Si by 0.01 Å inwards on average.", "A learned potential (PET-OMat) gave DFT its first guess, and found no other low minimum by pushing the atoms around this vacancy. A further site was relaxed only with that potential, which puts Hf2 higher, though it can misrank them."]}, "run_times": {"this_property": ["The learned potential PET-OMat, relaxations of a supercell with a vacancy (47 atoms, 2 defect positions): 26 s on 16 vCPUs (AMD EPYC).", "r²SCAN relaxation in a fixed cell, 2 runs (3×3×3 k-mesh): 62 s (47 atoms, 5 steps) and 68 s (48 atoms, 4 steps) on 16 vCPUs (AMD EPYC).", "r²SCAN single point, 3 runs: from 14 s (16 atoms, 588 k-points) to 1.9 min (47 atoms, 196 k-points) on 16 vCPUs (AMD EPYC), summing to 2.6 min.", "r²SCAN single point (16 atoms, 81 k-points): 20 s on 4 vCPUs (AMD EPYC).", "Together these used 84 vCPU-minutes.", "Its runs, timed or not, include those on the perfect crystal, but not any shared ones behind its element's energy."]}}